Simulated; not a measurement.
{"formula": "Ba4Ga6O12S", "space_group": "I-43m", "property": "relaxed structure and formation energy", "method": {"name": "r²SCAN", "program": "dft", "known_error": "On oxides and halides in our tests, it missed measured formation enthalpies by 0.07 eV per atom and volumes by 1% on average. Its competing phases and elements may have used any of our builds. Put on one zero, their energies agreed within 0.13 meV per atom in nine of ten, but about one magnetic run in fifty ended in another state."}, "notes": ["A learned potential took the relaxation's first steps, and DFT finished it. No distortion of lower symmetry was looked for, except any that an order of spins or orbitals brings, so the crystal may be unstable against one.", "The hull is built from a list of measured and predicted phases of these elements, in the same method. Most of those were relaxed by a learned potential and then loosely by DFT, which in a few left the potential's cell as it was.", "Our list of phases has no other structure of this formula, so none was compared.", "The gap in r²SCAN is typically 20 to 30% too narrow, by our tests."], "values": {"formation_energy_eV_per_atom": -2.412, "energy_above_hull_meV_per_atom": 40, "cohesive_energy_eV_per_atom": 5.12, "band_gap_eV": 2.76, "gap_is_direct": true, "least_direct_gap_eV": 2.76, "density_g_per_cm3": 4.3, "volume_Å3_per_atom": 20.02, "magnetic_order": "none", "dimensions_of_bonding": 3, "is_polar": false, "nearest_neighbours_Å": {"Ga–O": 1.83, "Ba–O": 2.65, "Ba–S": 3.12}, "neighbours": {"Ba": "6 O (3 at 2.65 and 3 at 3.12 Å) and 1 S at 3.12 Å", "Ga": "4 O at 1.83 Å [GaO₄ tetrahedron, angles 104 to 121°]", "O": "2 Ga at 1.83 Å (140° apart) and 2 Ba at 2.65 and 3.12 Å", "S": "4 Ba at 3.12 Å"}, "shortest_distances_of_other_pairs_Å": {"Ga–Ga": 3.44, "Ba–Ga": 3.61}, "lowest_mixture_of_other_formulas": [{"formula": "BaGa2O4", "space_group": "Cmc2_1", "share_of_atoms": 0.913, "formation_energy_eV_per_atom": -2.454, "structure_is_by_analogy": true}, {"formula": "BaS", "space_group": "Fm-3m", "share_of_atoms": 0.087, "formation_energy_eV_per_atom": -2.428, "structure_is_from": "the Materials Project"}], "energy_above_that_mixture_meV_per_atom": 40}, "structure": {"cell": {"a": 9.729}, "sites": [["Ba", "8c", 0.1849, 0.1849, 0.1849], ["Ga", "12d", 0.25, 0.5, 0], ["O", "24g", 0.1577, 0.1577, 0.4543], ["S", "2a", 0, 0, 0]], "relaxed_in": "r²SCAN", "before_relaxation": {"source": "a calculated one from the Open Quantum Materials Database", "space_group": "I-43m", "cell": {"a": 9.685}, "sites": [["Ba", "8c", 0.1812, 0.1812, 0.1812], ["Ga", "12d", 0.25, 0.5, 0], ["O", "24g", 0.1595, 0.1595, 0.4505], ["S", "2a", 0, 0, 0]]}}, "notes_on_the_results": {"notes": ["Through its 6 O and 1 S, Ba shares edges with 6 Ga, and corners with 9 Ba. Through its 4 O, Ga shares edges with 4 Ba, and corners with 4 Ga (Ga–O–Ga 140°).", "The formation energy is relative to bcc Ba, α-Ga, O₂ molecules and orthorhombic S₈.", "No moments survive from a start with parallel spins.", "The band gap is direct, at Γ. The valence bands are as high at N, to within 0.01 eV."]}, "run_times": {"relaxation_and_ground_state": ["The learned potential PET-MAD, first guess at the structure, which DFT may not use (23 atoms): 14 s on 4 vCPUs (AMD EPYC).", "r²SCAN single point, 2 runs (23 atoms): 23 s (3×3×3 k-mesh, spin-polarised) and 31 s (5×5×5 k-mesh) on 4 vCPUs (AMD EPYC).", "r²SCAN relaxation (23 atoms, 3×3×3 k-mesh, 5 steps): 33 s on 4 vCPUs (AMD EPYC).", "r²SCAN single point with band energies (23 atoms, 3×3×3 k-mesh, bands at 22 k-points): 16 s on 16 vCPUs (AMD EPYC).", "r²SCAN single point with band energies (23 atoms, 3×3×3 k-mesh, bands at 16 k-points): 28 s on 4 vCPUs (AMD EPYC).", "Together these used 13 vCPU-minutes."]}}